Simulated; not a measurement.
{"formula": "Pr2Fe17N3", "space_group": "R-3m", "property": "plasma frequency and Fermi velocity", "method": {"name": "r²SCAN", "program": "Our DFT code and BoltzTraP2 26.3.1", "known_error": "In our tests on 28 metals, its plasma frequencies missed the measured ones by 13% in the median and were mostly too high, most of all in the magnets Fe and FeSn, at 1.7 and 2.6 times the measured."}, "notes": ["BoltzTraP2 interpolated the bands from 663 irreducible k-points. The sums over the Fermi surface are at 300 K, without spin–orbit coupling. The plasma frequency is Drude's, unscreened. All electrons are taken to have one mean free path λ, which isn't calculated. Correlations that make electrons heavier are left out.", "These are the figures of the magnetic order that is given, and can change much with that order.", "The remaining notes are on the crystal's structure and ground state.", "Pr is calculated as trivalent, with its 4f electrons held in the core, so their moment and levels are left out. Its PAW file is pslibrary's, regenerated with an added f projector that was set by agreement with VASP.", "r²SCAN can give a metal moments that are too large, or that the real one lacks, and can choose the wrong order.", "r²SCAN puts the magnetic metals Cr, Fe and Co too low in energy beside many of their compounds, so this crystal's energy above the hull may be too high."], "values": {"plasma_frequency_eV": 1.89, "rms_fermi_velocity_1e5_m_per_s": 2.27, "resistivity_times_mean_free_path_1e-16_ohm_m2": 34.8, "lowest_plasma_frequency_eV": 1.73, "highest_plasma_frequency_eV": 2.18, "resistivity_times_mean_free_path_along_best_axis_1e-16_ohm_m2": 28.1, "resistivity_times_mean_free_path_along_worst_axis_1e-16_ohm_m2": 39.5, "spin_polarisation_of_current_percent": 34}, "structure": {"cell": {"a": 8.835, "c": 12.591}, "sites": [["Pr", "6c", 0, 0, 0.3431], ["Fe", "6c", 0, 0, 0.0945], ["Fe", "9d", 0.5, 0, 0.5], ["Fe", "18f", 0.283, 0, 0], ["Fe", "18h", 0.1606, 0.8394, 0.1796], ["N", "9e", 0.5, 0, 0]], "relaxed_in": "r²SCAN", "starting_structure": "a calculated one from the Materials Project"}, "ground_state": {"method": "r²SCAN", "program": "our DFT code", "energy_above_hull_meV_per_atom": 90, "magnetic_order_without_4f_moments": "ferromagnetic"}, "notes_on_the_results": {"notes": ["The plasma frequency is 1.73 eV in the ab plane and 2.18 along c, with a root mean square of 1.89.", "The resistivity times λ is 39.5 × 10⁻¹⁶ Ω m² in the ab plane and 28.1 along c, with a harmonic mean of 34.8.", "The mean plasma frequency is 1.54 eV for the majority spin and 1.09 eV for the minority spin, which add in squares. In these sums the two spins have 0.17 and 0.17 states per eV and atom, with root-mean-square velocities of 2.65 and 1.83 × 10⁵ m/s. With one relaxation time, the current's spin polarisation is 34%, in favour of the majority spin."]}, "run_times": {"this_property": ["Our DFT code, r²SCAN single point with band energies, 14 runs (22 atoms, 400 k-points, spin-polarised): from 37 s (bands at 44 k-points) to 94 s (bands at 160 k-points) on 16 vCPUs (AMD EPYC), summing to 17 min.", "BoltzTraP2, band interpolation and Boltzmann transport, 4 runs (22 atoms, 19 bands): from 7 s (44 irreducible k-points) to 11 s (663 irreducible k-points) on 4 vCPUs (AMD EPYC), summing to 33 s.", "Together these used 4.7 vCPU-hours."]}}